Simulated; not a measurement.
{"material": "amorphous Si₅₀La₂₅Zr₂₅ oxide", "nominal_atomic_percent": {"La": 8.7, "O": 65.22, "Si": 17.39, "Zr": 8.7}, "how_its_cells_were_made": "The learned potential PET-MAD-S 1.6 cooled 6 melts of about 100 atoms (starting temperature 3800 to 4100 K) at 83 to 91 K/ps, with its pressure corrected to DFT's, to 45% of their starting temperature, and then to 300 K in a few ps. VASP, in r²SCAN+rVV10 without spin, then relaxed each glass's atoms and volume at 0 K. Springs kept the hot anions from pairing. So fast a quench leaves more disorder than a real glass has, and the composition may really crystallise or unmix.", "cell": "Number 1 of 6. One cell's values scatter about the glass's.", "atoms_in_the_cell": {"La": 8, "O": 64, "Si": 17, "Zr": 9}, "structure": {"method": "A learned potential's quench, last relaxed in r²SCAN+rVV10 by our DFT code.", "cubic_cell_side_angstrom": 11.053, "positions_angstrom": {"La": [[2.11, 7.85, 2.51], [9.13, 0.54, 10.25], [5.04, 5.16, 0.9], [7.89, 6.03, 3.19], [2.65, 3.68, 3.64], [4.78, 9.27, 7.14], [7.52, 1.16, 2.69], [8.23, 10.26, 6.66]], "O": [[5.61, 9.51, 10.76], [10.55, 0.28, 5.85], [4.73, 3.85, 2.89], [4.22, 0.52, 10.97], [9.85, 10.34, 8.39], [9.29, 3.85, 6.97], [6.95, 0.74, 0.22], [6.03, 7.03, 10.62], [0.99, 7.99, 4.85], [6.76, 3.31, 7.59], [8.98, 10.6, 1.93], [7.87, 5.46, 5.69], [2.74, 5.71, 9.99], [10.24, 8.57, 6.68], [6.96, 8.69, 7.97], [7.23, 3.43, 3.49], [9.87, 4.19, 4.6], [4.2, 8.45, 3.85], [2.46, 4.32, 6.08], [0.96, 5.47, 3.81], [0.61, 4.24, 10.78], [10.9, 1.87, 9.75], [2.54, 6.98, 7.48], [3.4, 10.53, 5.6], [6.1, 10.01, 5.1], [0.55, 0.79, 1.81], [5.55, 10.79, 2.11], [11.04, 8.94, 1.72], [3.89, 7.66, 0.92], [8.77, 7.89, 2.01], [1.34, 10.02, 7.45], [0.94, 6.72, 0.61], [5.63, 6.37, 3.18], [9.64, 6.76, 4.81], [9.9, 5.18, 2.09], [5.31, 1.68, 4.29], [4.66, 5.62, 8.25], [0.25, 8.34, 9.27], [3.01, 1.77, 1.86], [1.89, 1.21, 4.07], [2.67, 10.24, 2.59], [2.33, 2.23, 10.44], [3.99, 7.98, 9.32], [4.71, 3.09, 0.18], [9.74, 1.62, 3.64], [9.44, 2.36, 1.16], [7.42, 4.86, 1.04], [8.7, 1.55, 7.77], [5.92, 0.25, 7.49], [7.53, 5.92, 8.28], [5.37, 7.01, 5.82], [0.41, 3.24, 2.68], [9.75, 9.24, 4.13], [8.51, 3.4, 9.65], [10.93, 5.72, 6.57], [7.73, 1.33, 5.43], [5.42, 3.87, 5.5], [1.48, 3.62, 8.44], [8.79, 8.94, 10.37], [0.67, 2.46, 6.2], [2.94, 1.83, 6.95], [3.25, 6.21, 4.36], [2.62, 4.93, 1.45], [9.27, 6.29, 10.44]], "Si": [[11.04, 9.32, 8.0], [8.32, 3.1, 8.09], [3.43, 6.5, 8.75], [3.61, 1.97, 0.31], [5.61, 10.95, 0.47], [5.73, 3.31, 4.0], [9.59, 9.21, 2.45], [10.54, 1.93, 2.28], [1.94, 3.11, 7.0], [1.73, 5.39, 0.19], [4.69, 6.97, 4.33], [2.01, 0.64, 2.55], [10.78, 4.62, 3.28], [4.81, 8.11, 10.77], [9.5, 5.26, 5.89], [1.02, 2.91, 9.84], [10.45, 8.14, 5.11]], "Zr": [[1.63, 0.43, 6.06], [7.62, 7.51, 9.46], [1.67, 6.21, 5.85], [9.74, 2.03, 5.68], [10.37, 7.88, 11.01], [6.2, 5.37, 6.94], [9.08, 4.42, 0.23], [4.6, 10.42, 3.94], [6.0, 1.78, 6.36]]}}, "density": {"method": "The volume that VASP's r²SCAN+rVV10 gave after the learned potential's quench.", "known_error": "It was 4% from the measured density (root mean square) in 45 oxide glasses and dense films.", "g_per_cm3": 4.22}, "thermal_conductivity": {"method": "Calculated by the harmonic theory of Allen and Feldman, in r²SCAN+rVV10 without spin, by our plane-wave PAW DFT code. That relaxed the cell's atoms again at its volume, to 0.003 eV/Å, and found its force constants by perturbation theory, at 500 eV and Γ. They were interpolated to 4×4×4 wavevectors, with the long-ranged forces of the Born charges. A mode's diffusivity sums its couplings to the others by the heat flux, and we gave that sum's delta function a Gaussian's standard deviation of 1.3 meV, which is four spacings of the lower half of the modes. The modes have Bose–Einstein statistics, and the structure is frozen at every temperature. Anharmonicity, the long free paths of sound waves, any electrons' heat and a film's interfaces are left out.", "known_error": "It usually reads low, and it failed its check on films. For about 55 bulk oxide glasses at room temperature, it gave a median 0.8 of the measured value, and 0.65 to 1.1 for eight in ten. About a quarter of those were measured as diffusivities, which we multiplied by our own heat capacities. For 19 oxide and nitride films the median was 0.8 too, but that range was 0.5 to 1.6, and it predicted the changes between one laboratory's films no better than assuming none. In–Zn and In–Ga–Zn oxides read 0.45 to 0.75, and no oxide of Hf or Zr could be checked. Other temperatures are nearly unchecked, and the cold values can be much lower still, as Si₃N₄'s was at 100 K.", "at_300_k_w_per_m_k": 0.694, "along_x_y_and_z_at_300_k_w_per_m_k": [0.647, 0.691, 0.744], "by_temperature_w_per_m_k": {"100 K": 0.363, "150 K": 0.492, "200 K": 0.581, "250 K": 0.646, "300 K": 0.694, "400 K": 0.759, "500 K": 0.799, "600 K": 0.825}}, "dielectric_response": {"method": "Perturbation theory in r²SCAN+rVV10 by our DFT code, on a shifted 2×2×2 mesh, with the ions' part from the harmonic modes at Γ. One soft mode can dominate that part in a cell.", "known_error": "These weren't themselves checked against measurements. In 356 oxide cells both constants were a median 2% above those of a method in VASP, whose static constant erred by about 25% against measured oxides. That one was 1.6 to 1.8 times too high for five of nine films with much La or Zr, and only 0.4 to 0.6 of the four highest measured constants, those of Nb₂O₅, SrTa₂O₆, LaLuO₃ and a bismuth borate.", "electronic_dielectric_constant": 3.28, "static_dielectric_constant": 12.8, "mean_born_charges_e": {"La": 4.08, "O": -2.08, "Si": 3.41, "Zr": 4.76}}, "run_times": ["r²SCAN+rVV10 relaxation, perturbation theory with a field and Allen–Feldman sums in our DFT code (98 atoms): 464 s on 16 vCPUs (AMD EPYC)."]}